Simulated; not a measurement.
{"what": "Modifying a surface, as before an etch: H replaced by I, on Ge(111), with one H on each top Ge atom", "coverage": "3 exchanges in the cell, which is 2.4 per nm², or 1/3 for each (1×1) cell of the unreconstructed face", "series": "The coverage changes, through 1, 3, 6 and 9 in the cell.", "method": "Plane-wave PAW DFT in our DFT code, with a smooth cutoff centred on 570 eV, a Γ-centred 3×3 mesh, a dipole correction, and Gaussian smearing of 0.02 eV, extrapolated to zero. Slabs and gases were relaxed in r²SCAN+rVV10. RPBE, rev-vdW-DF2 and HSE06 are single points on the r²SCAN+rVV10 structures and lattice, and of those only rev-vdW-DF2 has dispersion. The cell keeps the untreated lattice, so a modified layer can be strained. Energies have no zero-point, thermal or spin–orbit terms, and none is a barrier. Each slab's energy had a search for lower electronic states, spin-polarised ones included (a lighter one in HSE06). Each gas is the lowest of a few shapes, in each functional's own lowest spin, which needn't be the measured ground state.", "starting_surface": "Ge₅₄H₁₈, over 124.7 Å². The slab was cut from the bulk crystal, with 3 bilayers and an H-capped back. The lowest bilayer and its H are held.", "search": "Basin hopping with short anneals, on the learned potentials PET-MAD-XS and PET-MAD-S (1.6), which have no spin, tried 8,036 structures, with the added atoms on the surface, in its bonds and beneath it. The lowest structures on like materials and with other added elements were also tried here, first on a learned potential. The surface's own atoms could move, but none was added or lost beyond the exchange, which fixes only the net composition. A structure didn't count if a molecule had come off (but for a hydride that hydrogen bonds hold), if two like added atoms had bonded, if one lay among the held atoms, or if it stood over 6 Å above the starting top. DFT calculated 5 of them and relaxed 4, with PET-MAD-S choosing the optimiser's steps. The lowest in this cell needn't be the real surface's form, nor one that it can reach.", "known_errors": "This kind's check against measurements passed for structures, and missed for energies and levels. In r²SCAN+rVV10, 25 bond lengths of adatoms on metals, Si and Ge were off by a mean 1.3% (0.03 Å), and the commonest site was right in all 30 layers, though for I on Ni(100) the lowest structure was a rebuilt one, and not the measured overlayer. It overbound H, O, Cl and I on metals by a mean 12% of the bond to the free atom (0.41 eV in 14 cases, against a mark of 8%), and by 28% in the four with a halogen. On those 14, rev-vdW-DF2 erred by 12% and RPBE by 5%. They take the lowest calculated coverage, which can be below the measured one. In r²SCAN+rVV10, eight changes of a work function, ionisation energy or electron affinity were off by a mean 38% (0.51 eV, against a mark of 25%), and 11 of 12 measured signs were right. The largest error was 87% (2.6 eV), for O on diamond, where the search found a rebuilt layer that the real surface needn't have. No binding energy was checked on a semiconductor. Against nine measured enthalpies of reactions among main-group gases, the bare electronic energies were off by a mean 2% (0.16 eV) in r²SCAN+rVV10, 8% in RPBE, 5% in rev-vdW-DF2 and 2% in HSE06. Against four of tungsten's fluorides, which also lack spin–orbit coupling, r²SCAN+rVV10 overbound by a mean 7% (0.9 eV). Removal energies haven't been checked against measurements, and aren't etch rates. They can jump by several eV between coverages, with how well the hole heals. Of about 1,600 whose remaining atoms another calculation also reached, a fifth were over 10% lower with the rest in its lowest known form. RPBE's removal energies can be far below the others'. In one test each on Si, TiN and HfO₂, relaxing the slabs in RPBE at its own volume raised them by 1, 5 and 19% (up to 0.65 eV), which closed under a fifth of that difference. A second search, twice as hard and from another seed, ended over 0.05 eV a cell above or below the first in 3 of 78 plain overlayers, and in 33 of 76 rebuilt layers. Those 33 differed by a median 3% of the mean reaction energy (0.04 eV), and four by over 10%. On the same structures and one k-point, VASP differed from our DFT code by a mean 0.7% in both 173 reaction energies (0.01 eV) and 100 removal energies (0.03 eV).", "lowest_structure_in_r²SCAN+rVV10": "The added atoms lie on the surface, and break none of its back bonds.", "reaction_energies_eV (negative is downhill)": [{"reaction": "H(surface) + HI(g) → I(surface) + H₂(g)", "mean_from_the_starting_surface": {"r²SCAN+rVV10": -1.06, "RPBE": -0.78, "rev-vdW-DF2": -1.08, "HSE06": -0.81}, "methods_on_its_sign": "they agree", "mean_from_1_to_3_in_the_cell": {"r²SCAN+rVV10": -1.06, "RPBE": -0.77, "rev-vdW-DF2": -1.07, "HSE06": -0.8}}, {"reaction": "H(surface) + 1/2 I₂(g) → I(surface) + 1/2 H₂(g)", "mean_from_the_starting_surface": {"r²SCAN+rVV10": -1.11, "RPBE": -0.81, "rev-vdW-DF2": -1.09, "HSE06": -0.88}, "methods_on_its_sign": "they agree"}], "taking_off_an_atom": {"about": "The energy to take one atom of the surface into the gas, alone or with ligands from within 5 Å. PET-MAD-S ranked up to 12 unlike atoms that have enough within that reach, mostly with only their own and the nearest others, and DFT relaxed what the easiest of those left behind. That had no further search, so each value is an upper bound on its reaction's energy in this cell. A lone atom was taken from a modified site. Bonds and moves are net changes, since a like atom can drop into the hole. Only these products were tried.", "from_this_surface": [{"leaves_as": "GeI(g)", "its_unpaired_electrons_in_r²SCAN+rVV10": 1, "energy_eV": {"r²SCAN+rVV10": 5.13, "RPBE": 3.46, "rev-vdW-DF2": 4.26, "HSE06": 4.84}, "methods_on_the_sign": "they agree", "bonds_cut": {"Ge–Ge": 3}, "its_ligands": "It had 1 of its 1 ligand already.", "atoms_tried": 3, "largest_move_of_the_rest_Å": 0.2, "doubts": ["Some of these results are doubtful; see the notes after them."], "notes_on_the_results": {"doubts": ["It has little or no gap in r²SCAN+rVV10, and the mesh was chosen for a slab with one."]}}, {"leaves_as": "GeI₂(g)", "its_unpaired_electrons_in_r²SCAN+rVV10": 0, "energy_eV": {"r²SCAN+rVV10": 5.38, "RPBE": 3.47, "rev-vdW-DF2": 4.45, "HSE06": 5.0}, "methods_on_the_sign": "they agree", "bonds_cut": {"Ge–Ge": 3, "Ge–H": 1, "Ge–I": 2}, "net_bonds_gained_by_the_rest": {"Ge–H": 1}, "its_ligands": "It had none of its 2 ligands, and took 2 from other atoms.", "atoms_tried": 1, "largest_move_of_the_rest_Å": 2.06, "doubts": ["Some of these results are doubtful; see the notes after them."], "notes_on_the_results": {"doubts": ["It has little or no gap in r²SCAN+rVV10, and the mesh was chosen for a slab with one."]}}], "from_the_starting_surface": [{"leaves_as": "GeH(g)", "its_unpaired_electrons_in_r²SCAN+rVV10": 1, "energy_eV": {"r²SCAN+rVV10": 5.63, "RPBE": 4.2, "rev-vdW-DF2": 4.74, "HSE06": 5.51}, "methods_on_the_sign": "they agree", "bonds_cut": {"Ge–Ge": 3}, "its_ligands": "It had 1 of its 1 ligand already.", "atoms_tried": 2, "largest_move_of_the_rest_Å": 0.19, "doubts": ["Some of these results are doubtful; see the notes after them."], "notes_on_the_results": {"doubts": ["It has little or no gap in r²SCAN+rVV10, and the mesh was chosen for a slab with one."]}}]}, "the_modified_layer": {"about": "All in r²SCAN+rVV10, as means over each group. For the surface's own atoms, two numbers are the values before and after the modification. Bonds are judged by distance. A back bond joins two of the starting surface's atoms, other than H and terminal groups, and counts as broken once it's 25% longer or another atom has gone into it. ICOHP (more negative for a stronger covalent bond, and not a bond energy) and the bond order ICOBI come from our DFT code's own, still provisional projection, and compare only between bonds of the same elements. Bader's charges are left out where their basins are in doubt. Löwdin's depend on the projection, and show only trends.", "added_atoms": [{"atoms": "3 I, bonded to 1 Ge", "height_over_those_Å": 2.56, "Bader_charge_e": -0.35, "Löwdin_charge_e": -0.12, "I–Ge": {"length_Å": 2.559, "ICOHP_eV": -4.77, "ICOBI": 0.91}}], "lowest_and_highest_added_atom_over_the_starting_top_Å": [0.96, 0.96], "mean_distance_to_the_nearest_like_added_atom_Å": {"I": 6.93}, "the_surface's_atoms": [{"atoms": "3 Ge, bonded to 1 I of the added atoms", "rise_Å": -0.06, "Bader_charge_e": [0.31, 0.24], "change_of_Löwdin_charge_e": 0.04, "back_bonds_an_atom": {"before": 3.0, "kept": 3.0}, "kept_back_bonds": {"to": "Ge", "length_Å": [2.438, 2.442], "ICOHP_eV": [-5.29, -5.25], "ICOBI": [0.904, 0.875]}}], "broken_back_bonds_in_the_cell": 0}, "levels_eV": {"about": "The edges are the highest filled and lowest empty levels on the mesh, from the vacuum over the top face. The whole slab's are often states of its untreated back. They are a thin slab's, which may be surface states, and aren't the bulk's ionisation energy or electron affinity.", "edges": {"r²SCAN+rVV10": {"before": {"whole_slab": [-4.54, -3.73]}, "after": {"whole_slab": [-5.15, -4.35]}}, "HSE06": {"before": {"whole_slab": [-4.7, -3.52]}, "after": {"whole_slab": [-5.35, -4.18]}}}, "rise_of_the_vacuum_level_over_the_held_atoms'_potential": {"r²SCAN+rVV10": 0.63, "RPBE": 0.59, "rev-vdW-DF2": 0.57, "HSE06": 0.67}}, "other_structures": {"others_that_r²SCAN+rVV10_relaxed_to_within_0.01_to_0.2_eV_a_cell": 1, "some_with_other_sites_or_bonds (which needn't be the next lowest)": [{"r²SCAN+rVV10_energy_above_this_one_eV_a_cell": 1.32, "added_atoms": "3 I bonded to 1 Ge. Broken bonds of the surface's own: 1."}]}, "structure": {"about": "Relaxed in r²SCAN+rVV10, in Cartesian Å, and without its 45 deepest atoms.", "cell": [[12.0, 0.0, 0.0], [-6.0, 10.392, 0.0], [0.0, 0.0, 30.0]], "added": ["I 2.00 3.46 13.33", "I 2.00 10.39 13.33", "I 8.00 6.93 13.33"], "others": ["H 6.00 3.46 12.40", "H -6.00 10.39 12.40", "H 0.00 6.93 12.40", "H -2.00 10.39 12.40", "H 10.00 3.46 12.40", "H 4.00 6.93 12.40", "Ge -2.00 10.39 10.87", "Ge 4.00 6.93 10.87", "Ge 6.00 3.46 10.87", "Ge -6.00 10.39 10.87", "Ge 0.00 6.93 10.87", "Ge 10.00 3.46 10.87", "Ge 2.00 10.39 10.77", "Ge -4.00 6.93 10.77", "Ge 2.00 3.46 10.77", "Ge 4.02 4.63 10.06", "Ge -1.98 8.10 10.06", "Ge -0.02 4.63 10.06", "Ge 5.98 1.17 10.05", "Ge 5.98 8.10 10.05", "Ge 10.02 1.17 10.05", "Ge 2.00 1.13 10.05", "Ge 2.00 8.06 10.05", "Ge 8.00 4.59 10.05"]}, "beyond_DFT": {"method": "The RPA is exact exchange and the random-phase approximation's correlation on PBEsol's orbitals, in our DFT code, as single points without spin on the r²SCAN+rVV10 structures, and rSE adds renormalised single excitations. The slabs have one shifted k-point, or 2×2 where that needed a large correction, and 10 Å or more of vacuum, and the response a cutoff of 200 eV, with our DFT code's own corrections for the mesh and that cutoff. A 2×2 mesh moved three such energies by at most 2%, and six with large corrections by 1 to 22% (about 0.02 eV at most). 400 eV moved three on Si(100) by about 1%. These values haven't been checked against measurements.", "k_mesh": "1×1", "reaction": "H(surface) + HI(g) → I(surface) + H₂(g)", "mean_from_the_starting_surface_eV": {"RPA": -1.06, "RPA+rSE": -1.1}}, "run_times": ["r²SCAN+rVV10 relaxation of the starting surface in our DFT code, with other functionals' single points (72 atoms): 608 s on 16 vCPUs (AMD EPYC).", "r²SCAN+rVV10 relaxations of a gas in our DFT code, with other functionals' single points, 6 runs (2 to 3 atoms): 29 to 588 s each on 8 vCPUs (AMD EPYC).", "relaxations with the treatment undone, on the learned potential PET-MAD-S (1.6): 39 s on 16 vCPUs (AMD EPYC).", "r²SCAN+rVV10 relaxations of the surfaces that products leave behind, in our DFT code, with other functionals' single points, 2 runs (69 to 70 atoms): 3,005 to 6,679 s each on 16 vCPUs (AMD EPYC).", "HSE06 single points in our DFT code, from r²SCAN+rVV10's states, 2 runs (70 atoms): 98 to 150 s each on one H200.", "a look for atoms to remove, on the learned potential PET-MAD-S (1.6), 2 runs: 20 s each on 16 vCPUs (AMD EPYC, Intel Xeon).", "basin hopping on the learned potentials PET-MAD-XS and PET-MAD-S (1.6), 2 runs (72 atoms): 571 to 593 s each on 16 vCPUs (Intel Xeon).", "r²SCAN+rVV10 relaxations of a coverage's candidates in our DFT code, with other functionals' single points (72 atoms): 1,203 s on 16 vCPUs (AMD EPYC).", "relaxations with a learned potential, and not DFT, 3 runs (72 atoms): 1 s each on one shared H100.", "the RPA on PBEsol's orbitals, in our DFT code, 3 runs (2 to 72 atoms): 12 to 50 s each on one H200.", "the RPA on PBEsol's orbitals, in our DFT code (2 atoms): 11 s on one H100."]}